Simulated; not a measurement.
{"formula": "CuAlZrS4", "space_group": "Imma", "property": "electric field gradients and quadrupole couplings", "method": {"name": "r²SCAN", "program": "dft", "known_error": "In our tests on 74 crystals, 83 quadrupole couplings of various elements lay typically 10% from the measured ones, and within 25% four times in five, though small ones can be far off."}, "notes": ["The gradients are for atoms at rest. Vzz is the tensor's principal value of largest size. A coupling is the size of eQVzz/h, for the isotope's tabulated quadrupole moment Q (Stone, IAEA, INDC(NDS)-0833, 2021). A site's number counts its element's sites in the structure's order.", "The remaining notes are on the crystal's structure and ground state.", "r²SCAN puts Cu's and Ag's filled d levels too high, so such a compound's gap is typically 0.6 to 1.1 eV too narrow, and can close."], "caution": "Some of these results are doubtful; see the notes after them.", "values": {"sites": {"Cu": {"Vzz_1e21_V_per_m2": -2.22, "asymmetry": 0.72, "Vzz_axis": "along b", "isotope": "63Cu", "quadrupole_coupling_size_MHz": 11.8, "highest_NQR_line_MHz": 6.4}, "Al": {"Vzz_1e21_V_per_m2": 1.34, "asymmetry": 0.32, "isotope": "27Al", "quadrupole_coupling_size_MHz": 4.74, "highest_NQR_line_MHz": 1.39}, "Zr": {"Vzz_1e21_V_per_m2": 2.56, "asymmetry": 0.31, "isotope": "91Zr", "quadrupole_coupling_size_MHz": 10.9, "highest_NQR_line_MHz": 3.21}, "S1": {"Vzz_1e21_V_per_m2": -4.58, "asymmetry": 0.1, "isotope": "33S", "quadrupole_coupling_size_MHz": 7.69, "highest_NQR_line_MHz": 3.85}, "S2": {"Vzz_1e21_V_per_m2": 3.36, "asymmetry": 0.81, "isotope": "33S", "quadrupole_coupling_size_MHz": 5.64, "highest_NQR_line_MHz": 3.11}}}, "structure": {"cell": {"a": 7.148, "b": 7.246, "c": 10.286}, "sites": [["Cu", "4e", 0, 0.25, 0.633], ["Al", "4c", 0.25, 0.25, 0.25], ["Zr", "4a", 0, 0, 0], ["S", "8h", 0, 0.0229, 0.2498], ["S", "8i", 0.2497, 0.25, 0.4929]], "relaxed_in": "r²SCAN", "starting_structure": "a calculated one from the Alexandria database"}, "ground_state": {"method": "r²SCAN", "program": "dft", "energy_above_hull_meV_per_atom": 46, "magnetic_order": "none"}, "notes_on_the_results": {"notes": ["By Löwdin's projections, Cu's d orbitals hold 9.78 electrons, and dxy + dx²−y² − (dxz + dyz)/2 − dz² is −0.02, with z along the axis of Vzz. These counts move charge from anions to cations, so they compare only between sites with like neighbours, and to about 0.03 electron. A positive imbalance makes Vzz more positive, but uneven p orbitals, which aren't counted, often outweigh it.", "Where the asymmetry is near 1, Vzz's sign and axis say little."]}, "run_times": {"this_property": ["r²SCAN single point with electric field gradients (14 atoms, 144 k-points): 15 s on 4 vCPUs (AMD EPYC).", "r²SCAN single point (14 atoms, 144 k-points): 19 s on 4 vCPUs (AMD EPYC).", "Together these used 2.3 vCPU-minutes."]}}